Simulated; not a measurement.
{"formula": "ZrGe", "space_group": "Pnma", "property": "surface energy and work function", "of": {"face": "(1 0 0)", "termination": "Ge, with Zr at 0.92 Å beneath it as cut"}, "method": {"name": "r²SCAN on a slab", "program": "dft", "known_error": "In our r²SCAN tests, work functions were 0.2 eV too low on average and up to 0.7 (37 faces of 16 crystals), and five elements' mean surface energies within 21% of measurement; compounds' are untested."}, "notes": ["The surface stress is rough: in our test on one face of a metal, it went from 0.8 to 1.9 N/m with the mesh and the thickness.", "The cut breaks 28.3 Zr–Ge (2.78 to 3.05 Å), 9.4 Ge–Ge (2.65 Å) and 9.4 Zr–Zr (3.49 Å) bonds per nm², for the two new faces together.", "The slab is bare and stoichiometric. A learned potential (PET-OMat) chose its cut and starting positions, from which r²SCAN relaxed it. A reconstruction may have been missed, and no other thickness was tried."], "values": {"surface_energy_J_per_m2": 2.14, "work_function_eV": 4.75, "tensile_surface_stress_averaged_over_directions_N_per_m": 2.0, "outer_atoms_move_out_from_slab_middle_A": {"Ge": -0.03}}, "structure": {"cell": {"a": 7.102, "b": 3.916, "c": 5.408}, "sites": [["Zr", "4c", 0.1773, 0.25, 0.1314], ["Ge", "4c", 0.0476, 0.25, 0.6532]], "relaxed_in": "r²SCAN", "starting_structure": "a calculated one from the Materials Project", "slab": {"atoms": 16, "thickness_A": 14.2, "surface_cell": {"a": 3.92, "b": 5.41, "gamma": 90.0}}}, "ground_state": {"method": "r²SCAN", "program": "dft", "energy_above_hull_meV_per_atom": 0, "magnetic_order": "none"}, "notes_on_the_results": {"notes": ["Another cut of this face gives 2.15 J/m²."]}, "run_times": {"this_property": ["The learned potential PET-OMat, first guess at the structure, which DFT may not use (8 atoms): 9 s on 4 vCPUs (Intel Xeon).", "The learned potential PET-OMat, screening and relaxations of candidate slabs, 3 runs (at most 112 atoms): from 26 s (1 face) to 1.8 min (14 faces) on 16 vCPUs, summing to 2.7 min.", "r²SCAN relaxation in a fixed cell, 4 runs (cell with vacuum): from 1.8 min (16 atoms, 70 k-points, 5 steps) to 4.7 min (32 atoms, 28 k-points, 5 steps) on 16 vCPUs (Intel Xeon), summing to 13 min.", "r²SCAN single point, 7 runs: from 16 s (8 atoms, 1,400 k-points) to 83 s (32 atoms, 60 k-points, cell with vacuum) on 16 vCPUs, summing to 4.3 min.", "Together these used 5.4 vCPU-hours.", "These runs were for 4 cuts of its faces together."]}}